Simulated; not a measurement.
{"series": "Fluorite oxides with 2 Ce on cation sites, in a cell of 32 formula units, as a (111) film at -2% strain", "what_changes": "the host", "about": "These values are gathered from the members' own records, and the series may have further members that aren't given here. A pair of members is compared in the methods that have both. The methods disagree on it if two put it in opposite orders, each by more than any stated margin, and it's otherwise too close to tell if one is within that margin. Signs are counted likewise. A percentage is null where the mean size is within the margin. Agreement between methods doesn't show that they're right.", "quantities": [{"quantity": "the tetragonal (P4₂/nmc) phase's energy over that of the polar phase in the film's named orientation, in meV per formula unit"}, {"quantity": "the best-oriented polar phase's energy over that of the polar phase in the film's named orientation, in meV per formula unit"}, {"quantity": "the polar phase's gap, in eV", "methods_and_checks": ["DFT, from structures that the learned potential PET-MAD proposed. Each semilocal functional has its own relaxations, and any other method is a single point on those of r²SCAN+rVV10. A film is a bulk cell, strained from its own composition's stress-free polar phase. The gap counts a defect's level. The nearest checks against measurements follow. The HSE06 gap, against a film of Hf0.5Zr0.5O2: 6% too high on 1 value (mark 10%). This met our marks."], "members": [{"member": "Hf0.5Zr0.5O2"}, {"member": "HfO2"}, {"member": "ZrO2"}], "agreement": {"margin": 0.03, "all methods": {"on_each_member's_sign": {"agree": 3, "disagree": 0}, "on_each_pair's_order": {"agree": 0, "disagree": 0, "too_close_to_tell": 3}}}}, {"quantity": "the barrier to uniform reversal by the tetragonal structure, in meV per formula unit"}, {"quantity": "the barrier to uniform reversal across the cation planes, in meV per formula unit"}, {"quantity": "the barrier on the lowest free path found, in meV per formula unit"}, {"quantity": "the polarisation that reverses by the tetragonal structure, in μC/cm²", "methods_and_checks": ["DFT, from structures that the learned potential PET-MAD proposed. Each semilocal functional has its own relaxations, and any other method is a single point on those of r²SCAN+rVV10. A film is a bulk cell, strained from its own composition's stress-free polar phase. The nearest checks against measurements follow, for r²SCAN+rVV10. The polarisation by the tetragonal route, against spontaneous ones inferred from Y-doped HfO2 films: 12% off on 3 values (mark 20%). This met our marks. That polarisation, against √3 times the remanent one of (111) HfO2 films with Ce, Y or Zr: 2.1 times as large on 5 values (mark 20%); the changes are 46% off; 2 of 2 go the right way. This missed our marks. A remanent value counts only the part of a film that is polar and switches."], "members": [{"member": "Hf0.5Zr0.5O2"}, {"member": "HfO2"}, {"member": "ZrO2"}], "agreement": {"margin": 0.3, "all methods": {"on_each_member's_sign": {"agree": 3, "disagree": 0}, "on_each_pair's_order": {"agree": 0, "disagree": 0, "too_close_to_tell": 3}}}}, {"quantity": "the polarisation that reverses across the cation planes, in μC/cm²", "methods_and_checks": ["DFT, from structures that the learned potential PET-MAD proposed. Each semilocal functional has its own relaxations, and any other method is a single point on those of r²SCAN+rVV10. A film is a bulk cell, strained from its own composition's stress-free polar phase. The nearest checks against measurements follow, for r²SCAN+rVV10. The polarisation by the tetragonal route, against spontaneous ones inferred from Y-doped HfO2 films: 12% off on 3 values (mark 20%). This met our marks. That polarisation, against √3 times the remanent one of (111) HfO2 films with Ce, Y or Zr: 2.1 times as large on 5 values (mark 20%); the changes are 46% off; 2 of 2 go the right way. This missed our marks. A remanent value counts only the part of a film that is polar and switches."], "members": [{"member": "Hf0.5Zr0.5O2"}, {"member": "HfO2"}, {"member": "ZrO2"}], "agreement": {"margin": 0.3, "all methods": {"on_each_member's_sign": {"agree": 3, "disagree": 0}, "on_each_pair's_order": {"agree": 2, "disagree": 0, "too_close_to_tell": 1}}}}]}